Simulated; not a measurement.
{"formula": "CsIn(HPO4)2", "space_group": "P-1", "property": "Bader charges", "method": {"name": "r²SCAN, with Bader's analysis of the density", "program": "our DFT code", "known_error": "In our tests on over 100 crystals, our DFT code's and VASP's mean charges of an element differed by 0.01 e in the median, and by about 0.3 e at most, in perchlorates, where our DFT code's match a calculation with all the electrons."}, "notes": ["Sites are numbered by element in the order of the structure's list, and are given only where an element's atoms differ by 0.05 e or more.", "A Bader charge is not an oxidation state: in a salt it's usually smaller, and in an alloy it also counts how the atoms share the space.", "Our own script averages the atoms' charges, and gives any maximum of the density on a bond between two like atoms of a non-metal or metalloid to those atoms.", "The remaining notes are on the crystal's structure and ground state.", "The gap in r²SCAN is typically 20 to 30% too narrow, by our tests."], "values": {"mean_charges_e": {"Cs": 0.92, "In": 2.14, "H": 0.66, "P": 3.88, "O": -1.52}, "charges_of_unlike_sites_e": {"O1": -1.53, "O2": -1.53, "O3": -1.47, "O4": -1.47, "O5": -1.54, "O6": -1.53, "O7": -1.54, "O8": -1.53, "O9": -1.48, "O10": -1.52, "O11": -1.53, "O12": -1.53}, "mean_basin_volumes_Å3": {"Cs": 35.6, "In": 11.3, "H": 1.4, "P": 2.8, "O": 16.0}}, "structure": {"cell": {"a": 7.411, "b": 9.13, "c": 9.836, "alpha": 65.46, "beta": 70.35, "gamma": 69.65}, "sites": [["Cs", "1a", 0, 0, 0], ["Cs", "2i", 0.1313, 0.1674, 0.5301], ["In", "1h", 0.5, 0.5, 0.5], ["In", "2i", 0.2982, 0.2834, 0.0501], ["H", "2i", 0.1155, 0.7299, 0.7438], ["H", "2i", 0.2292, 0.5443, 0.2814], ["H", "2i", 0.4339, 0.958, 0.7728], ["P", "2i", 0.0453, 0.4479, 0.7752], ["P", "2i", 0.409, 0.8796, 0.2331], ["P", "2i", 0.4092, 0.6546, 0.7833], ["O", "2i", 0.0559, 0.3772, 0.2144], ["O", "2i", 0.0974, 0.3195, 0.9238], ["O", "2i", 0.1034, 0.6194, 0.2549], ["O", "2i", 0.223, 0.7843, 0.7192], ["O", "2i", 0.2183, 0.4593, 0.6373], ["O", "2i", 0.2453, 0.0418, 0.2113], ["O", "2i", 0.3361, 0.5271, 0.9306], ["O", "2i", 0.3466, 0.748, 0.3854], ["O", "2i", 0.4039, 0.0784, 0.7574], ["O", "2i", 0.4471, 0.419, 0.3399], ["O", "2i", 0.4616, 0.8209, 0.0978], ["O", "2i", 0.4923, 0.2367, 0.1946]], "relaxed_in": "r²SCAN", "starting_structure": "a calculated one from the Open Quantum Materials Database"}, "ground_state": {"method": "r²SCAN", "program": "our DFT code", "energy_above_hull_meV_per_atom": 0, "magnetic_order": "none"}, "run_times": {"this_property": ["Our DFT code, r²SCAN single point with Bader charges (42 atoms, 80 k-points): 38 s on 16 vCPUs (AMD EPYC)."]}}